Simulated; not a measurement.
{"material": "amorphous SiO₂/largely crystalline HfO₂ with an oxide layer of 75% Ho and 25% Ba", "family": "dipole layers between amorphous silica and largely crystalline hafnia", "design": {"dopant": "Ba", "codopant": "Ho", "share": 75}, "added_cations_1e14_per_cm2": {"Ba": 1.81, "Ho": 5.44}, "method": "Learned potentials made this structure. NEP89 quenched the two films, and PET-MAD relaxed them, and then, with every mass set to 25 u, melted the middle of the stack at 5000 K, held it at 3200 K for 4.5 ps, cooled it to 1400 K in 9 ps and then to 100 K, and relaxed it. r²SCAN in our DFT code at 500 eV (PAW, Γ point, dipole correction) then relaxed it for up to 12 steps, towards 0.12 eV/Å. Atoms tagged 0 stayed where the potentials put them, and those tagged 2 moved as one body. The undoped stacks' and crystalline oxides' values were calculated beforehand in our DFT code, with the same PAW files. A threshold shift is the vacuum step of a blank, which is the same stack with a layer of HfO₂, less this stack's. The learned potential is poor for open 4f shells, so it melted Y in place of Ho, and only the DFT relaxation tells the two apart. There Ho is trivalent, with its 4f electrons held in the core, so their levels are left out of the gap.", "check_against_measurements": "This method missed its check: for six elements, differences between mean shifts were 0.32 V off, where 0.25 was allowed and predicting no change gives 0.44. That supports a large change's direction, and not its size. The other quantities are unchecked. No measured shift was compared for Ba. No measured shift was compared for Ho.", "limits": "There is no silicon channel, gate metal or fixed charge, and the layer was put at the interface by hand. The potentials have no explicit long-range electrostatics. PET-MAD's energies favour large dipoles more than r²SCAN's do, so it probably exaggerates differences between layers. The slab's free faces can set its gap. The melt's height is fixed by an assumed volume for each oxide, which the added thickness mostly repeats.", "note": "This is one small glass. Its step scatters from glass to glass by 0.6 to 1.2 V, depending on the layer, so only the mean of many is a prediction. A state's shares are as our DFT code divides it among the atoms, and another division would give other shares.", "caution": "Some of these results are doubtful; see the notes after them.", "zero_of_the_shifts": "The blank only adds HfO₂ to HfO₂, which should shift nothing, yet its vacuum step lies 0.26 ± 0.05 V from that of the stack with no layer, for an unknown cause. So the zero of these shifts is unsure by about that much, and those from the blank were mostly more negative than the measured ones.", "threshold_shift_of_all_cells_V": {"mean": -0.553, "standard_error": 0.078, "cells": 128, "mean_from_the_stack_with_no_layer": -0.289}, "r2SCAN": {"vacuum_step_hafnia_less_silica_eV": 0.124, "slab_gap_eV": 3.579, "highest_filled_state_shares": {"O": 0.95, "Si": 0.0, "Hf": 0.04, "Ho": 0.0, "Ba": 0.0}, "lowest_empty_state_shares": {"O": 0.6, "Si": 0.38, "Hf": 0.0, "Ho": 0.02, "Ba": 0.0}, "threshold_shift_V": -1.732, "largest_force_left_eV_per_angstrom": 0.107, "dopants": {"Ba": {"effective_coordination_number": 5.82, "oxygen_bond_angstrom": 2.746, "share_of_its_oxygens_on_Si": 0.54, "share_of_its_oxygens_on_Hf": 0.62}, "Ho": {"effective_coordination_number": 5.04, "oxygen_bond_angstrom": 2.223, "share_of_its_oxygens_on_Si": 0.62, "share_of_its_oxygens_on_Hf": 0.46}}, "Si_O_Si_bridges": 40, "oxygens_on_one_Si": 15, "O_O_bonds": 0}, "structure_from_the_learned_potentials": {"cell_angstrom": [10.5, 10.5, 29.0], "elements": "O O O Si O Si O Si O O O Si Si O Si O Si O O Si O O O Si Si O O O Si Si O Si O Si O Si O Si O Si O O Si O Si O O O O Si O O O O O O O O O O Si O Si O Si O O O O O Si O Hf Hf O Hf O O O O O O Hf O Hf Hf O Hf O Hf O O O O O Hf Hf Hf O O Hf O Hf O O O O Hf Hf O O O Hf O O O Hf O O Hf O O O Hf O O O O O O Hf O Hf O O O Hf O O Hf O O Hf O O Ho Ho O O O O O Ho Ho O O O Ba Ba Ho O O Ho", "tags": "1110100110100011111010010000001110010101011001001011010100111100100011102221121221221211112211121112121211212121221211222122212121112122121212211111111111111111111", "positions_angstrom": [[2.646, 5.733, 9.721], [6.505, 2.406, 11.352], [4.634, 10.391, 9.558], [3.048, 6.274, 8.314], [6.677, 4.816, 12.406], [3.704, 4.766, 5.849], [3.866, 1.414, 7.359], [3.515, 9.837, 10.661], [2.076, 7.664, 13.45], [5.513, 8.206, 5.234], [2.637, 3.112, 15.154], [8.765, 9.824, 6.167], [5.03, 0.634, 8.176], [2.208, 0.648, 5.41], [10.278, 8.453, 11.24], [8.819, 1.514, 12.362], [5.652, 7.696, 8.679], [0.262, 9.356, 12.517], [8.411, 1.532, 9.724], [8.962, 6.721, 6.358], [0.987, 7.335, 11.081], [8.94, 5.704, 7.638], [10.147, 10.12, 5.322], [2.4, 7.252, 11.898], [7.987, 1.631, 8.153], [7.657, 6.452, 5.388], [0.04, 3.918, 8.795], [5.44, 9.821, 7.285], [5.764, 9.775, 5.678], [8.961, 4.293, 8.434], [3.577, 0.297, 11.898], [7.684, 1.302, 11.198], [0.712, 1.372, 9.291], [3.611, 1.467, 5.759], [2.461, 5.691, 5.246], [6.262, 7.923, 15.063], [8.666, 0.412, 7.357], [9.964, 2.616, 12.697], [1.766, 6.825, 7.493], [0.856, 10.244, 9.032], [6.324, 6.992, 7.432], [8.149, 4.549, 9.772], [3.114, 4.622, 10.787], [6.371, 1.542, 8.226], [6.106, 6.777, 5.826], [0.75, 1.999, 13.434], [8.414, 3.063, 7.504], [5.112, 5.533, 5.423], [2.197, 9.79, 9.758], [1.471, 6.856, 5.884], [6.343, 7.884, 10.03], [10.208, 9.376, 9.858], [4.819, 0.511, 5.082], [4.605, 3.216, 13.107], [8.879, 8.308, 6.763], [4.66, 4.224, 10.729], [3.632, 4.993, 7.47], [3.628, 3.132, 5.436], [3.561, 8.246, 11.252], [10.305, 3.244, 11.206], [1.041, 8.927, 13.922], [5.743, 7.164, 13.736], [1.202, 9.896, 5.829], [1.726, 8.403, 5.349], [5.652, 3.647, 11.949], [1.096, 9.805, 7.433], [4.09, 7.516, 8.512], [7.354, 10.024, 5.35], [9.332, 3.918, 13.431], [2.191, 3.324, 10.441], [0.696, 2.902, 9.879], [10.402, 6.494, 5.616], [4.149, 9.384, 23.484], [9.406, 9.379, 23.496], [5.296, 0.631, 23.918], [3.074, 9.211, 19.704], [1.661, 4.141, 20.291], [0.37, 2.379, 22.099], [1.781, 9.048, 18.146], [5.621, 5.883, 22.099], [5.292, 4.134, 23.913], [9.535, 6.022, 18.126], [4.145, 5.88, 23.483], [8.152, 2.379, 21.913], [3.734, 2.436, 16.686], [1.487, 0.631, 22.381], [6.958, 4.15, 20.335], [8.186, 5.862, 19.765], [10.444, 2.281, 18.616], [5.832, 7.835, 18.231], [0.373, 9.381, 22.1], [8.147, 5.883, 21.912], [2.132, 0.613, 19.991], [9.431, 7.584, 20.166], [10.328, 4.007, 16.461], [1.482, 7.63, 22.377], [5.876, 3.786, 18.602], [2.954, 2.564, 19.717], [6.873, 7.708, 20.163], [2.856, 0.636, 23.856], [0.426, 0.331, 18.192], [0.049, 7.625, 23.911], [2.968, 5.814, 19.828], [5.292, 7.631, 23.914], [4.241, 4.29, 19.826], [7.173, 0.638, 20.288], [8.11, 0.631, 23.874], [0.309, 7.508, 18.736], [4.146, 2.38, 23.485], [4.567, 2.093, 18.607], [2.895, 5.878, 21.894], [10.482, 8.443, 15.015], [1.483, 4.129, 22.378], [2.901, 9.392, 21.896], [9.655, 0.38, 19.851], [5.627, 9.384, 22.104], [8.61, 2.255, 19.783], [6.605, 5.808, 18.316], [2.852, 4.132, 23.852], [9.404, 2.377, 23.495], [0.367, 5.878, 22.095], [2.084, 0.974, 17.042], [8.107, 7.632, 23.869], [6.737, 4.132, 22.395], [0.049, 4.128, 23.913], [7.545, 2.777, 18.174], [2.899, 2.379, 21.895], [9.745, 9.067, 18.062], [2.853, 7.633, 23.846], [9.439, 4.209, 19.884], [8.234, 9.413, 19.76], [7.434, 7.239, 15.965], [9.401, 5.877, 23.494], [4.204, 7.338, 19.471], [8.106, 4.13, 23.869], [8.156, 9.389, 21.913], [0.372, 4.273, 18.35], [0.053, 0.628, 23.916], [1.73, 7.63, 20.297], [6.741, 0.632, 22.398], [7.016, 9.252, 14.457], [5.626, 2.381, 22.105], [6.736, 7.632, 22.396], [2.303, 3.352, 17.966], [7.111, 10.338, 11.375], [6.864, 8.469, 12.169], [8.633, 5.182, 11.684], [2.062, 10.053, 14.49], [7.223, 9.2, 17.987], [4.294, 0.927, 15.48], [5.0, 8.03, 16.165], [9.882, 0.609, 16.47], [3.175, 1.507, 13.58], [8.732, 9.232, 16.05], [1.67, 5.982, 18.279], [2.839, 5.641, 12.09], [4.463, 9.531, 18.355], [8.021, 4.742, 15.867], [3.907, 5.374, 14.62], [3.342, 9.711, 16.364], [5.126, 3.936, 16.663], [8.921, 7.59, 11.608], [0.633, 2.238, 15.665]]}, "structure_after_r2SCAN": {"cell_angstrom": [10.5, 10.5, 29.0], "elements": "O O O Si O Si O Si O O O Si Si O Si O Si O O Si O O O Si Si O O O Si Si O Si O Si O Si O Si O Si O O Si O Si O O O O Si O O O O O O O O O O Si O Si O Si O O O O O Si O Hf Hf O Hf O O O O O O Hf O Hf Hf O Hf O Hf O O O O O Hf Hf Hf O O Hf O Hf O O O O Hf Hf O O O Hf O O O Hf O O Hf O O O Hf O O O O O O Hf O Hf O O O Hf O O Hf O O Hf O O Ho Ho O O O O O Ho Ho O O O Ba Ba Ho O O Ho", "tags": "1110100110100011111010010000001110010101011001001011010100111100100011102221121221221211112211121112121211212121221211222122212121112122121212211111111111111111111", "positions_angstrom": [[2.54, 5.728, 9.681], [6.473, 2.511, 11.217], [4.637, 10.395, 9.548], [3.048, 6.274, 8.314], [6.644, 4.93, 12.258], [3.704, 4.766, 5.849], [3.866, 1.414, 7.359], [3.503, 9.899, 10.66], [2.009, 7.744, 13.407], [5.513, 8.206, 5.234], [2.72, 3.425, 14.954], [8.765, 9.824, 6.167], [5.03, 0.634, 8.176], [2.208, 0.648, 5.41], [10.299, 8.517, 11.174], [8.748, 1.66, 12.371], [5.649, 7.721, 8.667], [0.296, 9.466, 12.403], [8.442, 1.578, 9.71], [8.962, 6.721, 6.358], [0.985, 7.389, 11.016], [8.94, 5.704, 7.638], [10.147, 10.12, 5.322], [2.374, 7.329, 11.867], [7.987, 1.631, 8.153], [7.657, 6.452, 5.388], [0.04, 3.918, 8.795], [5.44, 9.821, 7.285], [5.764, 9.775, 5.678], [8.961, 4.293, 8.434], [3.533, 0.416, 11.842], [7.665, 1.414, 11.165], [0.748, 1.406, 9.281], [3.611, 1.467, 5.759], [2.461, 5.691, 5.246], [6.325, 8.261, 14.963], [8.666, 0.412, 7.357], [9.925, 2.736, 12.687], [1.766, 6.825, 7.493], [0.87, 10.28, 9.015], [6.324, 6.992, 7.432], [8.15, 4.57, 9.766], [3.117, 4.678, 10.761], [6.371, 1.542, 8.226], [6.106, 6.777, 5.826], [0.722, 2.157, 13.431], [8.414, 3.063, 7.504], [5.112, 5.533, 5.423], [2.206, 9.804, 9.728], [1.471, 6.856, 5.884], [6.362, 7.965, 9.996], [10.2, 9.418, 9.793], [4.819, 0.511, 5.082], [4.478, 3.381, 12.821], [8.879, 8.308, 6.763], [4.682, 4.4, 10.512], [3.632, 4.993, 7.47], [3.628, 3.132, 5.436], [3.554, 8.316, 11.262], [10.295, 3.291, 11.183], [1.036, 9.074, 13.846], [6.032, 7.277, 13.709], [1.202, 9.896, 5.829], [1.726, 8.403, 5.349], [5.623, 3.779, 11.754], [1.096, 9.805, 7.433], [4.09, 7.516, 8.512], [7.354, 10.024, 5.35], [9.314, 4.077, 13.367], [2.204, 3.348, 10.481], [0.712, 2.931, 9.889], [10.402, 6.494, 5.616], [4.308, 9.813, 23.247], [9.565, 9.808, 23.259], [5.454, 1.06, 23.681], [3.225, 9.629, 19.467], [1.805, 4.572, 20.043], [0.528, 2.808, 21.863], [1.907, 9.46, 17.925], [5.78, 6.312, 21.862], [5.451, 4.562, 23.676], [9.643, 6.452, 17.925], [4.304, 6.309, 23.246], [8.31, 2.808, 21.676], [3.854, 2.754, 16.466], [1.646, 1.06, 22.145], [7.122, 4.512, 20.091], [8.314, 6.277, 19.543], [10.558, 2.714, 18.294], [6.02, 8.272, 17.965], [0.531, 9.81, 21.864], [8.306, 6.311, 21.676], [2.256, 1.033, 19.746], [9.58, 8.009, 19.963], [10.469, 4.533, 16.253], [1.64, 8.058, 22.141], [5.992, 4.182, 18.375], [3.084, 2.989, 19.486], [7.024, 8.147, 19.884], [3.014, 1.064, 23.62], [0.55, 0.74, 17.989], [0.208, 8.054, 23.674], [3.123, 6.254, 19.594], [5.45, 8.06, 23.678], [4.374, 4.71, 19.585], [7.308, 1.088, 20.05], [8.269, 1.06, 23.638], [0.428, 7.932, 18.528], [4.305, 2.809, 23.249], [4.685, 2.484, 18.388], [3.053, 6.306, 21.658], [10.408, 8.698, 14.916], [1.642, 4.558, 22.142], [3.059, 9.821, 21.659], [9.794, 0.842, 19.639], [5.786, 9.813, 21.868], [8.729, 2.705, 19.538], [6.716, 6.177, 18.131], [3.011, 4.561, 23.615], [9.562, 2.805, 23.259], [0.526, 6.307, 21.859], [2.189, 1.358, 16.815], [8.265, 8.06, 23.632], [6.896, 4.56, 22.158], [0.207, 4.557, 23.677], [7.681, 3.205, 17.902], [3.058, 2.808, 21.658], [9.85, 9.493, 17.866], [3.011, 8.062, 23.61], [9.59, 4.632, 19.667], [8.373, 9.87, 19.543], [7.379, 7.744, 16.096], [9.56, 6.306, 23.258], [4.349, 7.748, 19.164], [8.264, 4.559, 23.632], [8.314, 9.818, 21.676], [0.511, 4.72, 18.151], [0.212, 1.057, 23.679], [1.888, 8.053, 20.061], [6.9, 1.061, 22.162], [7.09, 9.526, 14.272], [5.785, 2.81, 21.868], [6.895, 8.061, 22.159], [2.424, 3.735, 17.714], [7.1, 10.449, 11.319], [6.958, 8.57, 12.082], [8.613, 5.288, 11.644], [2.104, 10.174, 14.353], [7.327, 9.75, 17.784], [4.335, 1.225, 15.237], [4.973, 8.404, 15.911], [9.994, 1.003, 16.262], [3.104, 1.72, 13.452], [8.762, 9.736, 15.92], [1.806, 6.407, 18.058], [2.861, 5.736, 12.038], [4.592, 9.96, 18.113], [8.145, 5.216, 15.764], [4.024, 5.64, 14.477], [3.392, 10.041, 16.18], [5.239, 4.283, 16.425], [8.94, 7.665, 11.552], [0.727, 2.706, 15.605]]}, "notes_on_the_results": {"known_limit": "Where our DFT code holds a lanthanide's 4f shell in the core, it uses pslibrary's PAW files with an added f projector. That projector was set by agreement with VASP, so a repeat in VASP isn't wholly independent. "}, "run_times": ["melt and quench of 2 cells with the learned potential PET-MAD, 64 runs (163 atoms): 2,783 to 5,676 s each on 4 vCPUs (AMD EPYC, Intel Xeon).", "r²SCAN relaxation in our DFT code, 128 runs (163 atoms): 131 to 1,271 s each on 16 vCPUs (AMD EPYC, Intel Xeon).", "HSE06 single point in our DFT code, 4 runs (163 atoms): 660 to 1,453 s each on 16 vCPUs (Intel Xeon)."]}